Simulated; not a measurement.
{"formula": "Ag3PuI2Cl6", "space_group": "C2/m", "property": "electric field gradients and quadrupole couplings", "method": {"name": "r²SCAN+U (U = 1 eV on Pu)", "program": "dft", "known_error": "In our tests on 74 crystals, none a known magnet or with a U, 83 quadrupole couplings lay typically 10% from the measured ones, but small ones can be far off, and in four salts with nearly degenerate d orbitals Fe's Mössbauer splittings were mostly 1.6 to 3 times too large."}, "notes": ["The gradients are for atoms at rest. Vzz is the tensor's principal value of largest size. A coupling is the size of eQVzz/h, for the isotope's tabulated quadrupole moment Q (Stone, IAEA, INDC(NDS)-0833, 2021). A site's number counts its element's sites in the structure's order.", "Spin–orbit coupling is left out, which can move the gradients at and beside Pu and I. In our tests it moved some heavy elements' by next to nothing, and Bi's in Bi₂Se₃ by over half.", "The gradients are those of the magnetic state, whose order, uneven filling of the orbitals or slight distortion can give a site a gradient or an asymmetry that the structure's symmetry forbids. Where it makes a site's atoms differ, the largest is given. An NQR line leaves out the hyperfine field of that order, which would split it.", "The remaining notes are on the crystal's structure and ground state.", "r²SCAN+U can choose the wrong magnetic order, or give one to a crystal that really has none."], "caution": "Some of these results are doubtful; see the notes after them.", "values": {"sites": {"Ag1": {"Vzz_1e21_V_per_m2": -1.56, "asymmetry": 0.29}, "Ag2": {"Vzz_1e21_V_per_m2": -3.03, "asymmetry": 0.68}, "Pu": {"Vzz_1e21_V_per_m2": null}, "I": {"Vzz_1e21_V_per_m2": -44.7, "asymmetry": 0.42, "isotope": "127I", "quadrupole_coupling_size_MHz": 744, "highest_NQR_line_MHz": 216}, "Cl1": {"Vzz_1e21_V_per_m2": -2.76, "asymmetry": 0.72, "Vzz_axis": "at 61° to its shortest bond (to Pu)", "isotope": "35Cl", "quadrupole_coupling_size_MHz": 5.45, "highest_NQR_line_MHz": 2.95}, "Cl2": {"Vzz_1e21_V_per_m2": -7.06, "asymmetry": 0.77, "Vzz_axis": "at 79° to its shortest bond (to Pu)", "isotope": "35Cl", "quadrupole_coupling_size_MHz": 14.0, "highest_NQR_line_MHz": 7.63}}}, "structure": {"cell": {"a": 14.095, "b": 7.831, "c": 6.282, "beta": 92.29}, "sites": [["Ag", "2a", 0, 0, 0], ["Ag", "4f", 0.25, 0.25, 0.5], ["Pu", "2d", 0, 0.5, 0.5], ["I", "4i", 0.1782, 0, 0.2216], ["Cl", "4i", 0.3474, 0, 0.7314], ["Cl", "8j", 0.0747, 0.2618, 0.7466]], "relaxed_in": "r²SCAN+U (U = 1 eV on Pu)", "starting_structure": "a calculated one from the Alexandria database"}, "ground_state": {"method": "r²SCAN+U", "program": "dft", "energy_above_hull_meV_per_atom": 66, "magnetic_order": "ferromagnetic", "kind_of_order_is_decided_in_this_method": false}, "notes_on_the_results": {"notes": ["In 10²¹ V/m², Vzz comes out as −13.7 (asymmetry 0.83) at Pu. That isn't given as a value, since the f shell may be partly filled, and this calculation can't be relied on for which of its orbitals are filled.", "By Löwdin's projections, Cl1's p orbital along the axis of Vzz holds 1.83 electrons, and the two across it 1.78 each on average; Cl2's p orbital along the axis of Vzz holds 1.86 electrons, and the two across it 1.77 each on average. These counts move charge from anions to cations, so they compare only between sites with like neighbours, and to about 0.03 electron. In our tests an imbalance of under 0.2 electron followed the gradient poorly.", "At Ag1, Ag2 and I, a coarser mesh of k-points may change the gradient by up to a quarter, or by 0.04 × 10²¹ V/m² where it is small.", "Where the asymmetry is near 1, Vzz's sign and axis say little.", "The remaining notes are on the crystal's structure and ground state.", "The ground state's moments on plutonium are the spins alone, without the orbital moments that spin–orbit coupling brings. The real moments on plutonium, and their order, may be quite different, or they may vanish.", "The magnetic order is undecided, since the lowest states are too close to rank with confidence.", "The electrons with a U may settle in several states, and this is the lowest that a search found in this cell.", "The crystal comes out as a metal with its U, which suits insulators: a U favours moments, and an order of charges or orbitals that would open a gap can be missed.", "Spin–orbit coupling takes the ground state's density of states at the Fermi level from 0.50 to 0.64 per eV per atom."]}, "run_times": {"this_property": ["r²SCAN+U single point with electric field gradients, 2 runs (12 atoms, spin-polarised): 84 s (576 k-points) and 93 s (256 k-points) on 16 vCPUs.", "r²SCAN+U single point (12 atoms, 384 k-points, spin-polarised): 2.0 min on 16 vCPUs (Intel Xeon).", "Together these used 79 vCPU-minutes."]}}